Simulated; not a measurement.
{"formula": "KAs2Se4", "space_group": "P-1", "property": "relaxed structure and formation energy", "method": {"name": "r²SCAN+rVV10", "program": "dft"}, "notes": ["A learned potential took the relaxation's first steps, and DFT finished it. No distortion of lower symmetry was looked for, except any that an order of spins or orbitals brings, so the crystal may be unstable against one.", "The hull is built from a list of measured and predicted phases of these elements, in the same method. Most of those were relaxed by a learned potential and then loosely by DFT, which in a few left the potential's cell as it was.", "A label such as As1 counts that element's sites, in the structure's order.", "The formation energy is relative to bcc K, grey As and trigonal Se.", "Our list of phases has no other structure of this formula, so none was compared.", "The gap in r²SCAN+rVV10 is typically 20 to 30% too narrow, by our tests."], "structure": {"cell": {"a": 6.508, "b": 6.538, "c": 9.172, "alpha": 85.43, "beta": 80.33, "gamma": 76.58}, "sites": [["K", "2i", 0.1743, 0.1922, 0.0692], ["As", "2i", 0.1854, 0.1473, 0.5511], ["As", "2i", 0.3996, 0.5886, 0.3278], ["Se", "2i", 0.0619, 0.6812, 0.2344], ["Se", "2i", 0.1462, 0.7973, 0.6138], ["Se", "2i", 0.4093, 0.5987, 0.9029], ["Se", "2i", 0.4811, 0.0892, 0.7278]], "relaxed_in": "r²SCAN+rVV10", "before_relaxation": {"source": "a calculated one from the Open Quantum Materials Database", "space_group": "P-1", "cell": {"a": 6.577, "b": 7.016, "c": 9.352, "alpha": 86.19, "beta": 80.35, "gamma": 76.24}, "sites": [["K", "2i", 0.1684, 0.2157, 0.0804], ["As", "2i", 0.1834, 0.1316, 0.5585], ["As", "2i", 0.4037, 0.619, 0.324], ["Se", "2i", 0.067, 0.7073, 0.23], ["Se", "2i", 0.1553, 0.7982, 0.6062], ["Se", "2i", 0.4163, 0.5845, 0.8986], ["Se", "2i", 0.4703, 0.0817, 0.7364]]}}, "values": {"formation_energy_eV_per_atom": -0.458, "energy_above_hull_meV_per_atom": 0, "cohesive_energy_eV_per_atom": 3.01, "band_gap_eV": 1.3, "gap_is_direct": false, "least_direct_gap_eV": 1.64, "density_g_per_cm3": 4.48, "volume_Å3_per_atom": 26.71, "magnetic_order": "none", "dimensions_of_bonding": 3, "is_polar": false, "nearest_neighbours_Å": {"As–Se": 2.38, "Se–Se": 2.42, "K–Se": 3.28}, "neighbours": {"K": "9 Se at 3.28 to 3.73 Å [1 more Se at 4.14 Å]", "As1": "4 Se at 2.38 to 2.78 Å", "As2": "3 Se (1 at 2.40, 1 at 2.42 and 1 at 2.52 Å) [AsSe₃ trigonal pyramid]", "Se1": "2 As at 2.42 and 2.48 Å (102° apart) and 3 K (1 at 3.36, 1 at 3.52 and 1 at 3.73 Å)", "Se2": "2 As at 2.38 and 2.78 Å (91° apart) and 1 K at 3.28 Å", "Se3": "1 Se at 2.42 Å, 1 As at 2.52 Å (Se–Se–As 104°) and 3 K (1 at 3.36, 1 at 3.49 and 1 at 3.70 Å)", "Se4": "2 As at 2.40 and 2.66 Å (100° apart) and 2 K at 3.29 and 3.44 Å"}, "lowest_mixture_of_other_formulas": [{"formula": "KAsSe2", "space_group": "Cc", "share_of_atoms": 0.571, "formation_energy_eV_per_atom": -0.713, "structure_is_from": "the Materials Project"}, {"formula": "As2Se3", "space_group": "P2_1/c", "share_of_atoms": 0.357, "formation_energy_eV_per_atom": -0.137, "structure_is_from": "the Materials Project"}, {"formula": "Se", "share_of_atoms": 0.071}], "energy_above_that_mixture_meV_per_atom": -2}, "notes_on_the_results": {"notes": ["Through its 4 Se, As1 shares an edge with 1 As, and corners with 2 As (As–Se–As 100 to 102°). Through its 3 Se, As2 shares corners with 2 As (As–Se–As 100 to 102°). That count leaves out K.", "The strongest bonds, judged by their lengths, form a three-dimensional network, which would be layers without the As–Se bonds of 2.78 Å or more.", "No moments survive from a start with parallel spins.", "The band gap is indirect, from a point near k = (0.05, −0.01, 0.42) to a point near k = (0.38, 0.46, 0.56). The least direct gap lies at a point near k = (0.17, −0.04, 0.38). Here k is in the reciprocal axes of the conventional cell."], "on_the_method": {"known_error": "On compounds with a large volume per atom in our tests, it missed measured formation enthalpies by 0.06 eV per atom and volumes by 1.7% on average. Its competing phases and elements may have used any of our builds. Put on one zero, their energies agreed within 0.13 meV per atom in nine of ten, but about one magnetic run in fifty ended in another state."}}, "run_times": {"relaxation_and_ground_state": ["The learned potential PET-MAD, first guess at the structure, which DFT may not use (14 atoms): 11 s on 4 vCPUs (AMD EPYC).", "r²SCAN+rVV10 single point, 2 runs (14 atoms): 11 s (112 k-points) and 16 s (24 k-points, spin-polarised) on 16 vCPUs (Intel Xeon).", "r²SCAN+rVV10 relaxation, 2 runs (14 atoms): 10 s (24 k-points, 12 steps) and 33 s (32 k-points, 9 steps) on 16 vCPUs.", "r²SCAN+rVV10 single point with band energies, 4 runs (14 atoms, 32 k-points): from 5 s (bands at 45 k-points) to 37 s (bands at 113 k-points) on 16 vCPUs, summing to 78 s.", "Together these used 40 vCPU-minutes."]}}